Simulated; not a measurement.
{"material": "amorphous SiO₂/largely crystalline HfO₂ with an oxide layer of 50% La and 50% Nb", "family": "dipole layers between amorphous silica and largely crystalline hafnia", "design": {"dopant": "La", "codopant": "Nb", "share": 50}, "added_cations_1e14_per_cm2": {"La": 3.63, "Nb": 3.63}, "method": "Learned potentials made this structure. NEP89 quenched the two films, and PET-MAD relaxed them, and then, with every mass set to 25 u, melted the middle of the stack at 5000 K, held it at 3200 K for 4.5 ps, cooled it to 1400 K in 9 ps and then to 100 K, and relaxed it. r²SCAN at 500 eV (PAW, Γ point, dipole correction) then relaxed it for up to 12 steps, towards 0.12 eV/Å. Atoms tagged 0 stayed where the potentials put them, and those tagged 2 moved as one body. The undoped stacks' and crystalline oxides' values were calculated beforehand in the DFT code, with the same PAW files. A threshold shift is the vacuum step of a blank, which is the same stack with a layer of HfO₂, less this stack's.", "check_against_measurements": "This method missed its check: for six elements, differences between mean shifts were 0.32 V off, where 0.25 was allowed and predicting no change gives 0.44. That supports a large change's direction, and not its size. The other quantities are unchecked. No measured shift was compared for Nb.", "limits": "There is no silicon channel, gate metal or fixed charge, and the layer was put at the interface by hand. The potentials have no explicit long-range electrostatics. PET-MAD's energies favour large dipoles more than r²SCAN's do, so it probably exaggerates differences between layers. The slab's free faces can set its gap. The melt's height is fixed by an assumed volume for each oxide, which the added thickness mostly repeats.", "note": "This is one small glass. Its step scatters from glass to glass by 0.6 to 1.2 V, depending on the layer, so only the mean of many is a prediction. A state's shares are as the DFT code divides it among the atoms, and another division would give other shares.", "zero_of_the_shifts": "The blank only adds HfO₂ to HfO₂, which should shift nothing, yet its vacuum step lies 0.26 ± 0.05 V from that of the stack with no layer, for an unknown cause. So the zero of these shifts is unsure by about that much, and those from the blank were mostly more negative than the measured ones.", "threshold_shift_of_all_cells_V": {"mean": -0.347, "standard_error": 0.067, "cells": 127, "mean_from_the_stack_with_no_layer": -0.077}, "r2SCAN": {"vacuum_step_hafnia_less_silica_eV": -1.177, "slab_gap_eV": 3.518, "highest_filled_state_shares": {"Si": 0.0, "O": 0.94, "Hf": 0.05, "La": 0.0, "Nb": 0.0}, "lowest_empty_state_shares": {"Si": 0.01, "O": 0.32, "Hf": 0.06, "La": 0.03, "Nb": 0.59}, "threshold_shift_V": -0.664, "largest_force_left_eV_per_angstrom": 0.107, "dopants": {"La": {"effective_coordination_number": 5.26, "oxygen_bond_angstrom": 2.421, "share_of_its_oxygens_on_Si": 0.56, "share_of_its_oxygens_on_Hf": 0.33}, "Nb": {"effective_coordination_number": 4.49, "oxygen_bond_angstrom": 1.909, "share_of_its_oxygens_on_Si": 0.26, "share_of_its_oxygens_on_Hf": 0.58}}, "Si_O_Si_bridges": 41, "oxygens_on_one_Si": 14, "O_O_bonds": 0}, "structure_from_the_learned_potentials": {"cell_angstrom": [10.5, 10.5, 30.0], "elements": "Si O O O O Si Si O O O Si O Si O O Si Si O Si Si O O O O O O O Si O O Si O O O O O O O Si O Si Si O O Si O Si O O O O Si O O O O Si O O O Si O O Si O O Si O O Si Si Si O O O O Hf O O Hf Hf O O O O O Hf O O O O O Hf O O O Hf O O O O O O Hf O O Hf Hf Hf O O O O O Hf O O Hf Hf Hf O O Hf O O Hf O O O O Hf Hf O O Hf O Hf O Hf Hf O Hf Hf O O O La Nb O Nb O O La O La Nb O O O O La O O O O Nb O O", "tags": "111110100100100011010101010011010011110010011010100100100001111001011011112111211211121112121122212211112122121221111112222221212122112222122222111111111111111111111111", "positions_angstrom": [[9.352, 4.413, 11.807], [5.57, 9.121, 10.173], [1.486, 8.478, 15.896], [8.026, 9.126, 13.006], [9.795, 7.298, 13.189], [1.683, 9.349, 6.048], [9.19, 6.823, 9.76], [3.358, 4.165, 8.644], [4.925, 0.256, 5.806], [8.74, 8.098, 10.667], [9.61, 0.079, 6.233], [5.833, 0.377, 8.273], [2.466, 0.713, 10.756], [0.012, 7.313, 8.925], [5.95, 8.423, 5.477], [5.747, 9.278, 8.543], [8.495, 1.977, 10.139], [5.976, 3.944, 14.311], [7.364, 8.308, 6.321], [4.42, 0.41, 14.108], [2.105, 6.207, 7.892], [3.052, 4.761, 14.63], [8.967, 1.576, 6.055], [5.763, 9.931, 18.165], [4.511, 8.769, 7.597], [3.374, 10.061, 11.381], [7.072, 8.589, 7.904], [4.584, 9.181, 6.003], [9.561, 0.776, 10.489], [3.421, 2.286, 16.439], [1.116, 0.447, 8.354], [2.83, 3.634, 12.112], [8.209, 4.13, 6.745], [3.106, 8.949, 5.325], [9.331, 5.76, 10.956], [4.224, 1.904, 13.522], [7.178, 1.759, 11.012], [5.301, 10.081, 12.915], [8.014, 2.541, 6.977], [8.266, 6.064, 8.645], [9.273, 8.493, 12.173], [0.682, 6.831, 7.52], [0.907, 7.991, 6.442], [0.067, 9.473, 12.071], [4.747, 9.29, 11.57], [1.533, 2.036, 8.339], [7.602, 3.912, 14.438], [8.243, 2.182, 8.549], [1.472, 4.959, 10.18], [2.145, 10.183, 7.36], [6.48, 2.259, 6.569], [10.421, 0.602, 11.89], [10.131, 0.107, 7.79], [10.202, 5.732, 6.864], [9.623, 1.188, 13.128], [7.892, 6.78, 6.152], [8.597, 5.654, 7.095], [3.987, 2.076, 7.379], [8.492, 9.428, 5.913], [0.333, 4.532, 12.585], [1.718, 4.694, 11.751], [3.755, 6.365, 10.055], [9.339, 3.267, 10.705], [5.31, 1.259, 7.01], [0.48, 10.253, 5.354], [3.393, 1.807, 9.995], [3.064, 2.584, 8.577], [1.501, 10.35, 9.776], [4.481, 7.815, 12.161], [2.675, 5.5, 9.212], [3.947, 6.395, 11.669], [2.2, 9.999, 15.934], [5.235, 4.816, 19.259], [3.414, 5.422, 21.058], [1.937, 9.342, 22.861], [7.446, 10.431, 21.026], [3.822, 9.241, 19.225], [2.112, 7.391, 18.657], [8.935, 9.342, 22.859], [5.114, 1.709, 20.488], [1.943, 0.987, 20.45], [3.687, 9.016, 24.674], [7.974, 8.026, 19.373], [8.999, 4.094, 19.91], [3.714, 7.935, 20.822], [1.933, 1.369, 22.659], [9.043, 9.653, 20.113], [0.614, 2.725, 20.786], [3.054, 10.128, 14.512], [5.436, 4.09, 22.859], [3.927, 0.065, 21.083], [8.937, 4.094, 22.863], [5.172, 6.351, 20.462], [8.959, 0.993, 19.093], [3.686, 1.323, 24.614], [0.185, 6.575, 24.624], [3.688, 10.454, 23.143], [6.998, 2.671, 20.724], [7.186, 6.574, 24.619], [1.937, 4.093, 22.858], [5.812, 2.236, 18.508], [3.753, 0.879, 18.986], [3.382, 2.683, 20.733], [1.722, 7.542, 20.769], [0.189, 3.764, 24.673], [6.302, 7.305, 16.397], [5.436, 7.869, 24.249], [0.185, 10.456, 23.144], [6.982, 3.94, 19.079], [7.185, 3.764, 24.675], [1.219, 1.535, 18.573], [0.185, 9.017, 24.673], [8.934, 1.37, 22.663], [0.172, 3.421, 16.52], [9.206, 4.89, 17.105], [8.01, 9.264, 16.629], [5.218, 7.655, 18.921], [9.081, 2.204, 20.702], [9.006, 6.212, 20.192], [8.935, 7.87, 24.25], [8.937, 6.621, 22.665], [3.688, 6.573, 24.621], [5.436, 2.618, 24.249], [5.434, 1.369, 22.663], [0.186, 1.323, 24.616], [1.972, 4.151, 20.38], [7.184, 9.015, 24.674], [0.02, 0.261, 21.07], [5.434, 6.617, 22.666], [7.126, 5.67, 20.953], [8.936, 2.618, 24.249], [1.935, 7.871, 24.253], [7.815, 5.732, 18.306], [2.116, 4.106, 18.399], [0.186, 5.208, 23.15], [5.437, 9.34, 22.857], [3.687, 5.207, 23.148], [7.187, 1.322, 24.62], [4.822, 1.053, 17.242], [7.187, 5.206, 23.148], [1.935, 6.621, 22.668], [1.936, 2.618, 24.245], [7.187, 10.456, 23.146], [3.686, 3.764, 24.673], [1.407, 1.289, 11.827], [8.176, 5.139, 15.338], [9.201, 1.199, 16.764], [0.57, 7.711, 17.609], [4.853, 5.26, 12.326], [1.764, 2.662, 17.252], [1.917, 9.513, 19.927], [8.156, 3.237, 17.491], [1.174, 6.666, 14.306], [5.475, 0.516, 15.331], [7.392, 0.999, 13.118], [6.777, 8.331, 17.829], [10.221, 7.985, 20.653], [8.207, 4.224, 12.923], [10.199, 9.166, 18.162], [0.526, 5.567, 20.943], [7.971, 7.626, 14.9], [2.377, 6.187, 12.229], [10.157, 6.673, 16.049], [3.318, 9.851, 17.112], [8.014, 2.44, 14.927], [4.181, 3.867, 13.568], [1.103, 0.675, 16.088], [10.261, 6.185, 18.456]]}, "structure_after_r2SCAN": {"cell_angstrom": [10.5, 10.5, 30.0], "elements": "Si O O O O Si Si O O O Si O Si O O Si Si O Si Si O O O O O O O Si O O Si O O O O O O O Si O Si Si O O Si O Si O O O O Si O O O O Si O O O Si O O Si O O Si O O Si Si Si O O O O Hf O O Hf Hf O O O O O Hf O O O O O Hf O O O Hf O O O O O O Hf O O Hf Hf Hf O O O O O Hf O O Hf Hf Hf O O Hf O O Hf O O O O Hf Hf O O Hf O Hf O Hf Hf O Hf Hf O O O La Nb O Nb O O La O La Nb O O O O La O O O O Nb O O", "tags": "111110100100100011010101010011010011110010011010100100100001111001011011112111211211121112121122212211112122121221111112222221212122112222122222111111111111111111111111", "positions_angstrom": [[9.33, 4.475, 11.812], [5.582, 9.116, 10.168], [1.58, 8.727, 15.888], [8.078, 9.224, 12.969], [9.86, 7.398, 13.153], [1.683, 9.349, 6.048], [9.177, 6.86, 9.755], [3.358, 4.165, 8.644], [4.925, 0.256, 5.806], [8.766, 8.173, 10.633], [9.61, 0.079, 6.233], [5.833, 0.377, 8.273], [2.493, 0.733, 10.751], [0.012, 7.313, 8.925], [5.95, 8.423, 5.477], [5.747, 9.278, 8.543], [8.512, 2.023, 10.135], [5.983, 4.119, 14.399], [7.364, 8.308, 6.321], [4.507, 0.532, 14.057], [2.105, 6.207, 7.892], [3.048, 4.938, 14.627], [8.967, 1.576, 6.055], [5.897, 10.231, 18.124], [4.511, 8.769, 7.597], [3.4, 10.088, 11.387], [7.072, 8.589, 7.904], [4.584, 9.181, 6.003], [9.648, 0.884, 10.448], [3.558, 2.557, 16.335], [1.116, 0.447, 8.354], [2.828, 3.704, 12.183], [8.209, 4.13, 6.745], [3.106, 8.949, 5.325], [9.29, 5.836, 10.983], [4.376, 2.017, 13.435], [7.208, 1.745, 11.006], [5.356, 10.136, 12.891], [8.014, 2.541, 6.977], [8.266, 6.064, 8.645], [9.317, 8.575, 12.132], [0.682, 6.831, 7.52], [0.907, 7.991, 6.442], [0.096, 9.568, 12.04], [4.777, 9.328, 11.57], [1.533, 2.036, 8.339], [7.617, 4.056, 14.469], [8.243, 2.182, 8.549], [1.48, 4.972, 10.192], [2.145, 10.183, 7.36], [6.48, 2.259, 6.569], [10.457, 0.693, 11.87], [10.131, 0.107, 7.79], [10.202, 5.732, 6.864], [9.646, 1.298, 13.091], [7.892, 6.78, 6.152], [8.597, 5.654, 7.095], [3.987, 2.076, 7.379], [8.492, 9.428, 5.913], [0.312, 4.579, 12.574], [1.71, 4.741, 11.775], [3.768, 6.366, 10.044], [9.288, 3.356, 10.683], [5.31, 1.259, 7.01], [0.48, 10.253, 5.354], [3.42, 1.823, 9.988], [3.064, 2.584, 8.577], [1.536, 10.359, 9.77], [4.485, 7.852, 12.159], [2.675, 5.5, 9.212], [3.948, 6.433, 11.657], [2.305, 10.235, 15.902], [5.352, 5.11, 19.238], [3.528, 5.757, 21.009], [2.064, 9.681, 22.813], [7.566, 10.731, 20.989], [3.949, 9.549, 19.174], [2.229, 7.689, 18.636], [9.063, 9.681, 22.811], [5.226, 2.043, 20.423], [2.06, 1.314, 20.378], [3.815, 9.355, 24.626], [8.092, 8.322, 19.322], [9.119, 4.405, 19.861], [3.848, 8.265, 20.784], [2.06, 1.708, 22.611], [9.157, 9.949, 20.086], [0.75, 3.043, 20.707], [3.122, 10.304, 14.461], [5.564, 4.429, 22.812], [4.059, 0.408, 21.028], [9.064, 4.433, 22.815], [5.296, 6.667, 20.411], [9.072, 1.276, 19.062], [3.813, 1.662, 24.566], [0.313, 6.914, 24.576], [3.815, 10.794, 23.095], [7.126, 2.972, 20.662], [7.314, 6.913, 24.571], [2.065, 4.433, 22.81], [5.932, 2.544, 18.427], [3.871, 1.202, 18.91], [3.487, 3.004, 20.666], [1.859, 7.881, 20.736], [0.316, 4.103, 24.625], [6.365, 7.581, 16.367], [5.563, 8.209, 24.202], [0.313, 10.796, 23.096], [7.099, 4.233, 19.016], [7.312, 4.103, 24.627], [1.324, 1.833, 18.492], [0.313, 9.357, 24.625], [9.061, 1.709, 22.615], [0.326, 3.7, 16.429], [9.347, 5.136, 17.068], [8.13, 9.498, 16.55], [5.332, 7.953, 18.869], [9.211, 2.516, 20.65], [9.131, 6.517, 20.145], [9.063, 8.209, 24.202], [9.065, 6.96, 22.617], [3.815, 6.913, 24.574], [5.563, 2.957, 24.201], [5.561, 1.708, 22.615], [0.313, 1.663, 24.568], [2.097, 4.483, 20.317], [7.312, 9.354, 24.626], [0.14, 0.585, 21.022], [5.561, 6.956, 22.618], [7.252, 5.997, 20.906], [9.064, 2.958, 24.201], [2.063, 8.21, 24.205], [7.941, 6.011, 18.23], [2.255, 4.383, 18.336], [0.314, 5.548, 23.102], [5.565, 9.679, 22.809], [3.815, 5.547, 23.1], [7.314, 1.662, 24.572], [4.95, 1.339, 17.178], [7.314, 5.545, 23.1], [2.062, 6.96, 22.62], [2.064, 2.958, 24.197], [7.315, 10.796, 23.098], [3.814, 4.104, 24.625], [1.453, 1.346, 11.814], [8.261, 5.293, 15.31], [9.373, 1.433, 16.76], [0.677, 7.987, 17.59], [4.862, 5.309, 12.333], [1.908, 2.956, 17.173], [2.053, 9.835, 19.886], [8.322, 3.49, 17.476], [1.277, 6.855, 14.309], [5.557, 0.653, 15.283], [7.42, 1.12, 13.14], [6.888, 8.62, 17.771], [10.346, 8.29, 20.6], [8.175, 4.28, 12.921], [10.32, 9.465, 18.112], [0.652, 5.886, 20.904], [8.048, 7.775, 14.872], [2.371, 6.252, 12.206], [10.241, 6.924, 16.017], [3.436, 10.13, 17.069], [8.029, 2.582, 14.965], [4.194, 3.982, 13.62], [1.236, 0.935, 16.041], [10.39, 6.442, 18.417]]}, "run_times": ["melt and quench of 2 cells with the learned potential PET-MAD, 64 runs (168 atoms): 2,417 to 5,120 s each on 4 vCPUs (AMD EPYC, Intel Xeon).", "r²SCAN relaxation, 127 runs (168 atoms): 125 to 1,059 s each on 16 vCPUs (AMD EPYC, Intel Xeon).", "HSE06 single point, 4 runs (168 atoms): 414 to 1,059 s each on 16 vCPUs (AMD EPYC, Intel Xeon)."]}